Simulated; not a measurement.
{"formula": "C6H15ClN4O2", "space_group": "P1", "property": "orbital make-up of the electronic states", "method": {"name": "r²SCAN+rVV10, with Löwdin's projections of the states", "program": "our DFT code", "known_error": "In our tests on 61 crystals, our DFT code and VASP agreed within 0.05 eV on a centre and 1 point on a share nine times in ten, but another choice of orbitals often changes a share by 10 to 60% of itself, and typically moves a centre by 0.1 eV, or by 0.3 for an early metal's d and 0.7 for a metal's p."}, "notes": ["Our DFT code projects the states on free atoms' orbitals, made orthogonal by Löwdin's method, and our own script averages over energy, so counts and shares are approximate.", "A shell's centre is the mean energy of the middle 80% of its filled states, over all its element's atoms, and its marks are the means around their 10% and 90% points. Its count includes its share of the bonds, so a formally empty shell has one too.", "What a shell has below the lowest energy that is counted, as in the 2s bands of N, O and F, is left out, so its count can be short.", "Energies are from the valence-band top, and states are counted down to −12 eV. A shell may have gaps between its marks, so its centre is a mean and needn't be a level. Weight in a distant band can pull a mark far out, and the centre too.", "The shares of the highest filled and the lowest empty state are means over any states that are degenerate with them. Those within 0.3 eV can differ, since a flatter band nearby can outweigh that state.", "The rest of the states lies in shells that aren't named, such as most elements' outer s, or in no orbital, as between the atoms.", "The remaining notes are on the crystal's structure and ground state.", "In a crystal of molecules, the gap in r²SCAN+rVV10 was typically 35 to 45% narrower than by G₀W₀ in our tests."], "structure": {"cell": {"a": 5.024, "b": 9.348, "c": 10.146, "alpha": 87.23, "beta": 77.85, "gamma": 89.04}, "sites": [["C", "1a", 0, 0, 0], ["C", "1a", 0.0036, 0.0824, 0.2324], ["C", "1a", 0.1193, 0.4995, 0.7937], ["C", "1a", 0.1464, 0.4992, 0.6419], ["C", "1a", 0.3532, 0.61, 0.5718], ["C", "1a", 0.404, 0.6164, 0.4182], ["C", "1a", 0.5186, 0.4743, 0.3613], ["C", "1a", 0.6815, 0.9787, 0.4391], ["C", "1a", 0.8162, 0.3894, 0.9926], ["C", "1a", 0.8251, 0.1141, 0.3693], ["C", "1a", 0.8535, -0.0016, 0.1468], ["C", "1a", 0.902, 0.8904, 0.7996], ["H", "1a", 0.009, 0.1094, 0.9554], ["H", "1a", 0.0126, 0.574, 0.3816], ["H", "1a", 0.0726, 0.185, 0.1806], ["H", "1a", 0.0799, 0.2705, 0.4118], ["H", "1a", 0.0834, 0.6086, 0.8284], ["H", "1a", 0.099, 0.5222, 0.0422], ["H", "1a", 0.0633, 0.7483, 0.41], ["H", "1a", 0.1654, 0.1041, 0.4572], ["H", "1a", 0.1557, 0.9362, 0.6179], ["H", "1a", 0.1838, 0.0223, 0.2486], ["H", "1a", 0.2084, 0.9589, 0.9909], ["H", "1a", 0.2106, 0.3919, 0.6087], ["H", "1a", 0.2122, 0.6762, 0.2632], ["H", "1a", 0.2287, 0.028, 0.7491], ["H", "1a", 0.3088, 0.4595, 0.8199], ["H", "1a", 0.292, 0.7166, 0.6071], ["H", "1a", 0.4958, 0.2692, 0.9783], ["H", "1a", 0.5496, 0.5863, 0.5986], ["H", "1a", 0.5524, 0.7005, 0.3802], ["H", "1a", 0.5023, 0.3221, 0.1405], ["H", "1a", 0.5816, 0.7606, 0.8161], ["H", "1a", 0.6485, 0.0422, 0.1524], ["H", "1a", 0.6731, 0.1958, 0.3585], ["H", "1a", 0.6932, 0.8496, 0.9876], ["H", "1a", 0.7391, 0.8156, 0.6509], ["H", "1a", 0.7907, 0.3531, 0.8021], ["H", "1a", 0.8306, 0.8868, 0.1857], ["H", "1a", 0.8887, 0.4334, 0.1766], ["H", "1a", 0.8878, 0.188, 0.5506], ["H", "1a", 0.947, 0.5217, 0.6177], ["O", "1a", 0.3661, 0.3936, 0.3157], ["O", "1a", 0.4313, 0.9685, 0.4444], ["O", "1a", 0.7641, 0.449, 0.3653], ["O", "1a", 0.8298, 0.8844, 0.4815], ["N", "1a", 0.0022, 0.1733, 0.4542], ["N", "1a", 0.1129, 0.9535, 0.718], ["N", "1a", 0.155, 0.6565, 0.3675], ["N", "1a", 0.603, 0.3041, 0.0443], ["N", "1a", 0.7486, 0.7984, 0.7502], ["N", "1a", 0.8462, 0.9108, 0.9307], ["N", "1a", 0.8924, 0.4099, 0.8597], ["N", "1a", 0.9562, 0.4451, 0.0747], ["Cl", "1a", 0.3837, 0.6934, 0.0573], ["Cl", "1a", 0.5511, 0.1999, 0.7243]], "relaxed_in": "r²SCAN+rVV10", "starting_structure": "a measured one from the Crystallography Open Database"}, "values": {"filled_shells": {"C 2p": {"electrons_per_atom": 2.6, "centre_eV": -4.94, "lower_mark_eV": -8.8, "upper_mark_eV": -2.3}, "H 1s": {"electrons_per_atom": 0.6, "centre_eV": -5.88, "lower_mark_eV": -9.7, "upper_mark_eV": -2.2}, "O 2p": {"electrons_per_atom": 4.7, "centre_eV": -2.54, "lower_mark_eV": -6.7, "upper_mark_eV": -0.3}, "N 2p": {"electrons_per_atom": 4.0, "centre_eV": -5.5, "lower_mark_eV": -9.4, "upper_mark_eV": -0.4}, "Cl 3p": {"electrons_per_atom": 5.7, "centre_eV": -0.52, "lower_mark_eV": -1.0, "upper_mark_eV": -0.2}}, "shares_within_0.3_eV_of_the_valence_band_top_percent": {"N 2p": 35, "Cl 3p": 28, "O 2p": 25, "C 2p": 6, "H 1s": 4, "the rest": 2}, "shares_within_0.3_eV_of_the_conduction_band_bottom_percent": {"C 2p": 49, "O 2p": 28, "H 1s": 8, "N 2p": 4, "the rest": 10}, "shares_of_the_highest_filled_state_percent": {"N 2p": 59, "Cl 3p": 26, "H 1s": 7, "C 2p": 5, "O 2p": 2, "the rest": 1}, "shares_of_the_lowest_empty_state_percent": {"C 2p": 48, "O 2p": 28, "H 1s": 9, "N 2p": 2, "the rest": 12}}, "ground_state": {"method": "r²SCAN+rVV10", "program": "our DFT code", "energy_above_hull_meV_per_atom": 85, "magnetic_order": "none"}, "run_times": {"this_property": ["Our DFT code, r²SCAN+rVV10 single point with density of states (56 atoms, 45 k-points, 396-point k-mesh for the density of states): 2.7 min on 16 vCPUs (AMD EPYC)."]}}